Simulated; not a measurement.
{"formula": "ScPSe2S2", "space_group": "P-1", "property": "one free layer's structure and bands, and the energy to peel it off the crystal", "method": {"name": "r²SCAN+rVV10, with HSE06 for the gap that is marked so", "program": "dft", "known_error": "In our tests its exfoliation energies lay within the wide scatter of measurements for three crystals and 35% under the one measurement for a fourth, the gaps of 11 monolayers were on average a fifth narrower than tunnelling spectra give on a substrate (which itself narrows them), and the ionisation energies of three dichalcogenides were within 0.15 eV of the usual values on a substrate, so that with the narrow gaps their affinities came out 0.4 to 0.6 eV too large, while wide-gap BN's ionisation energy was 1.5 eV too small. Those tests were all without HSE06."}, "notes": ["Here k is in the reciprocal vectors of the layer's cell.", "The layer's values leave out spin–orbit coupling.", "The shortest contact between the crystal's layers is S–S.", "The layer was relaxed with about 14 Å of vacuum between its images, keeping its symmetry, and wasn't tested for distortions or unstable vibrations. Its cell is converged to about 0.3% by its stress, with any steps made between relaxations in fixed cells.", "The space group and the ground state are the bulk crystal's, as are the sizes of the errors in the later notes, though their warnings about the method hold for the layer too.", "The remaining notes are on the crystal's structure and ground state.", "The gap in r²SCAN+rVV10 is typically 20 to 30% too narrow, by our tests."], "caution": "Some of these results are doubtful; see the notes after them.", "structure": {"free_layer": {"layer_group_in_its_standard_setting": "p-1", "cell": {"a": 6.332, "b": 6.564, "gamma": 99.26}, "columns": ["element", "x", "y", "height_Å"], "atoms": [["Sc", 0.2078, 0.8041, -0.425], ["Sc", 0.7922, 0.1959, 0.425], ["P", 0.6964, 0.7588, -1.352], ["P", 0.3036, 0.2412, 1.352], ["Se", 0.4204, 0.7324, -2.645], ["Se", 0.8886, 0.5087, -1.59], ["Se", 0.1114, 0.4913, 1.59], ["Se", 0.5796, 0.2676, 2.645], ["S", 0.9308, 0.0096, -1.709], ["S", 0.4049, 0.2115, -0.584], ["S", 0.5951, 0.7885, 0.584], ["S", 0.0692, 0.9904, 1.709]], "relaxed_in": "r²SCAN+rVV10"}, "bulk_crystal": {"cell": {"a": 6.354, "b": 6.606, "c": 6.871, "alpha": 86.88, "beta": 89.64, "gamma": 80.6}, "sites": [["Sc", "2i", 0.2081, 0.19, 0.062], ["P", "2i", 0.3057, 0.769, 0.8077], ["Se", "2i", 0.1092, 0.5264, 0.7731], ["Se", "2i", 0.4174, 0.2622, 0.3793], ["S", "2i", 0.0745, 0.0243, 0.7521], ["S", "2i", 0.406, 0.7862, 0.09]], "relaxed_in": "r²SCAN+rVV10", "starting_structure": "a calculated one from the Open Quantum Materials Database"}}, "values": {"exfoliation_energy_meV_per_Å2": 15.5, "exfoliation_energy_meV_per_atom": 54, "layer_band_gap_eV": 1.78, "layer_gap_is_direct": false, "layer_least_direct_gap_eV": 1.91, "layer_valence_top_at": "k = (0.5, 0)", "layer_conduction_bottom_at": "Γ", "layer_band_gap_hse06_eV": 2.44, "layer_ionisation_energy_eV": 6.34, "layer_electron_affinity_eV": 4.56, "layer_magnetic_order": "none", "layer_thickness_between_outermost_nuclei_Å": 5.29, "layer_strain_when_freed_percent": {"least": -0.7, "greatest": -0.3}, "layer_spacing_in_the_crystal_Å": 6.86, "shortest_contact_between_layers_Å": 3.64}, "ground_state": {"method": "r²SCAN+rVV10", "program": "dft", "energy_above_hull_meV_per_atom": 5, "magnetic_order": "none"}, "notes_on_the_results": {"notes": ["Where the edges lie is less sure than the gap, since other valleys may come close.", "In HSE06, by the DFT code, at the same positions and without spin–orbit coupling, the layer's gap is 2.44 eV, indirect by 0.13 eV. The crystal's gap in HSE06 is 2.08 eV."]}, "run_times": {"this_property": ["r²SCAN+rVV10 single point, 9 runs (12 atoms, 4×4×4 k-mesh): 6 to 8 s each on 16 vCPUs (AMD EPYC), summing to 64 s.", "r²SCAN+rVV10 single point, 2 runs (12 atoms, 16 k-points, cell with vacuum): 16 s each on 4 vCPUs (AMD EPYC).", "r²SCAN+rVV10 relaxation in a fixed cell, 5 runs (12 atoms, 16 k-points, cell with vacuum): from 11 s (6 steps) to 13 s (7 steps) on 16 vCPUs (AMD EPYC), summing to 61 s.", "r²SCAN+rVV10 single point with band energies, 2 runs (12 atoms, 16 k-points, cell with vacuum): 15 s (bands at 45 k-points) and 17 s (bands at 66 k-points) on 16 vCPUs (AMD EPYC).", "HSE06 single point with band energies, 2 runs (12 atoms): 17 s (12 k-points, bands at 1 k-point, cell with vacuum) and 25 s (60 k-points, bands at 5 k-points) on 32 vCPUs (AMD EPYC).", "Together these used 66 vCPU-minutes."]}}